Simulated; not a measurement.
{"formula": "Ba2Mg(BO3)2", "space_group": "R-3m", "property": "phonon spectrum", "method": {"name": "harmonic phonons by finite displacements in r²SCAN", "program": "The DFT code for the forces and phonopy 4.13 for the interpolation, with our own scripts for the force constants and sums", "known_error": "In our tests of r²SCAN on insulators without moments, the highest optical frequency at Γ, without any longitudinal shift, was typically 1.3% from the measured one (91 crystals) and the entropy at 298 K 1.2% (62), with nine in ten within about 6 and 4%, but one soft polar mode was 30% too low."}, "notes": ["The force constants are from frozen waves at 4 distinct wavevectors, on a superlattice that is at least 10 Å across.", "The LO–TO splitting is from Born charges and ε∞ found by perturbation theory with r²SCAN.", "The optical frequencies at Γ are without the shift of the longitudinal modes.", "The sums over the modes are given whether or not the crystal survives to each temperature, and leave out anharmonicity and thermal expansion.", "An instability between the calculated wavevectors could be missed, as could a weak one to a uniform strain.", "The Debye temperature is that of a Debye spectrum with the same mean frequency, and can lie far from the usual one, which rests on the sound waves.", "Wavevectors q are in the reciprocal axes of the conventional cell.", "The remaining notes are on the crystal's structure and ground state.", "The gap in r²SCAN is typically 20 to 30% too narrow, by our tests."], "caution": "Some of these results are doubtful; see the notes after them.", "structure": {"cell": {"a": 5.352, "c": 16.563}, "sites": [["Ba", "6c", 0, 0, 0.2238], ["Mg", "3a", 0, 0, 0], ["B", "6c", 0, 0, 0.4101], ["O", "18h", 0.1495, 0.8505, 0.5908]], "relaxed_in": "r²SCAN", "starting_structure": "a measured one from the Crystallography Open Database"}, "values": {"has_imaginary_modes": false, "highest_frequency_cm-1": 1330, "optical_frequencies_at_gamma_cm-1": [62, 62, 95, 126, 166, 166, 181, 181, 226, 253, 253, 263, 263, 267, 302, 318, 318, 337, 584, 584, 587, 587, 748, 787, 925, 934, 1198, 1198, 1228, 1228], "highest_longitudinal_frequency_at_gamma_cm-1": 1330, "frequencies_at_zone_boundary_cm-1": {"q = (0, 0, 3/2)": [47, 47, 74, 74, 92, 101, 171, 171, 185, 187, 187, 230, 245, 245, 264, 274, 274, 298, 316, 316, 405, 579, 579, 590, 590, 766, 792, 930, 931, 1209, 1209, 1212, 1212], "q = (1/2, 0, 1/2)": [57, 73, 80, 116, 122, 124, 145, 166, 179, 188, 232, 244, 246, 295, 296, 298, 301, 309, 314, 339, 356, 581, 587, 613, 614, 752, 784, 910, 922, 1198, 1211, 1216, 1318], "q = (0, 1/2, 1)": [74, 75, 90, 113, 118, 148, 155, 163, 199, 211, 228, 233, 242, 251, 292, 294, 316, 318, 325, 341, 343, 574, 593, 610, 612, 757, 784, 914, 918, 1186, 1223, 1254, 1269]}, "dispersion_cm-1": {"(ζ, 0, 0)": {"ζ = 0": [0, 0, 0, 62, 62, 95, 126, 166, 166, 181, 216, 226, 253, 253, 263, 263, 267, 302, 318, 337, 430, 584, 584, 587, 595, 748, 787, 925, 934, 1198, 1198, 1228, 1330], "ζ = 3/4*": [63, 63, 85, 102, 112, 123, 157, 177, 178, 185, 221, 225, 241, 254, 277, 288, 288, 296, 316, 345, 387, 581, 588, 592, 603, 759, 785, 920, 925, 1203, 1212, 1212, 1278], "ζ = 3/2": [74, 75, 90, 113, 118, 148, 155, 163, 199, 211, 228, 233, 242, 251, 292, 294, 316, 318, 325, 341, 343, 574, 593, 610, 612, 757, 784, 914, 918, 1186, 1223, 1254, 1269]}, "(ζ, ζ, 0)": {"ζ = 0": [0, 0, 0, 62, 62, 95, 126, 166, 166, 181, 216, 226, 253, 253, 263, 263, 267, 302, 318, 337, 430, 584, 584, 587, 595, 748, 787, 925, 934, 1198, 1198, 1228, 1330], "ζ = 1/3*": [70, 73, 93, 109, 125, 143, 145, 172, 193, 215, 225, 261, 263, 270, 278, 302, 306, 319, 327, 329, 332, 587, 601, 603, 605, 754, 784, 910, 919, 1206, 1215, 1232, 1288], "ζ = 1/2": [74, 75, 90, 113, 118, 148, 155, 163, 199, 211, 228, 233, 242, 251, 292, 294, 316, 318, 325, 341, 343, 574, 593, 610, 612, 757, 784, 914, 918, 1186, 1223, 1254, 1269]}, "(0, 0, ζ)": {"ζ = 0": [0, 0, 0, 62, 62, 95, 166, 166, 181, 181, 206, 226, 253, 253, 263, 263, 267, 302, 318, 318, 405, 584, 584, 587, 587, 776, 787, 925, 934, 1198, 1198, 1228, 1228], "ζ = 3/4*": [28, 28, 65, 72, 72, 94, 167, 167, 184, 184, 197, 228, 247, 247, 266, 270, 270, 300, 317, 317, 405, 581, 581, 589, 589, 770, 790, 927, 933, 1201, 1201, 1223, 1223], "ζ = 3/2": [47, 47, 74, 74, 92, 101, 171, 171, 185, 187, 187, 230, 245, 245, 264, 274, 274, 298, 316, 316, 405, 579, 579, 590, 590, 766, 792, 930, 931, 1209, 1209, 1212, 1212]}}, "density_of_states": {"bin_width_cm-1": 100, "percent_of_modes": [11, 18, 21, 13, 0, 8, 4, 6, 0, 6, 0, 2, 9, 1]}, "mean_frequency_cm-1": 458, "mean_frequency_by_element_cm-1": {"Ba": 111, "Mg": 302, "B": 889, "O": 456}, "debye_temperature_of_the_mean_frequency_K": 879, "widest_gap_cm-1": 252, "branch_groups": [{"branches": 21, "range_cm-1": [0, 430], "kinetic_energy_percent": {"O": 52, "Ba": 29, "Mg": 14}}, {"branches": 4, "range_cm-1": [574, 614], "kinetic_energy_percent": {"O": 92}}, {"branches": 1, "range_cm-1": [748, 776], "kinetic_energy_percent": {"B": 81, "O": 19}}, {"branches": 1, "range_cm-1": [784, 792], "kinetic_energy_percent": {"B": 80, "O": 20}}, {"branches": 2, "range_cm-1": [910, 934], "kinetic_energy_percent": {"O": 99}}, {"branches": 4, "range_cm-1": [1186, 1330], "kinetic_energy_percent": {"B": 74, "O": 26}}], "zero_point_energy_meV_per_atom": 85.2, "vibrational_free_energy_meV_per_atom": {"50 K": 85, "100 K": 83, "200 K": 73, "298 K": 57, "600 K": -27, "1000 K": -190}, "vibrational_entropy_J_per_K_mol_atoms": {"50 K": 1.6, "100 K": 5.5, "200 K": 13.2, "298 K": 19.4, "600 K": 33.1, "1000 K": 44.8}, "isochoric_heat_capacity_J_per_K_mol_atoms": {"50 K": 3.3, "100 K": 8.2, "200 K": 14.0, "298 K": 17.1, "600 K": 21.7, "1000 K": 23.6}, "isochoric_specific_heat_at_298_K_J_per_g_K": 0.453, "mean_on_site_force_constant_N_per_m": {"Ba": 124, "Mg": 141, "B": 596, "O": 287}, "rms_displacement_along_one_axis_at_298_K_Å": null, "rms_displacement_along_one_axis_at_0_K_Å": null, "rms_displacement_by_axis_at_298_K_Å": null}, "ground_state": {"method": "r²SCAN", "program": "dft", "energy_above_hull_meV_per_atom": 0, "magnetic_order": "none"}, "notes_on_the_results": {"notes": ["No mode is imaginary at the wavevectors that were calculated. Between them the interpolation dips to 5i cm⁻¹ in a few modes, which is probably its own error.", "The zone's boundary is listed only where a wave doubles the cell. The softest mode there has 68% of its kinetic energy on Ba and 27% on O, and moves the atoms mostly perpendicular to c.", "The displacements are unsettled and may be far off, and the sums at 50 to 200 K are less sure than the rest, since they rest on the longest waves, which the interpolation makes too soft.", "The dispersion's lines are in the reciprocal axes of the conventional cell, and run from Γ up to the wave that doubles the primitive cell. A point with * is interpolated, which is least sure for the lowest branches, and can make a real mode imaginary. At ζ = 0 the longitudinal modes have their shift for that direction. Here the interpolation may well make the lowest modes too soft."]}, "run_times": {"this_property": ["r²SCAN single point, 13 runs (11 atoms, 128 k-points): 6 to 16 s each on 4 vCPUs (AMD EPYC), summing to 2.9 min.", "r²SCAN single point, 27 runs (22 atoms, 64 k-points): 10 to 16 s each on 16 vCPUs (AMD EPYC), summing to 5.5 min.", "r²SCAN DFPT permittivity and Born charges with their ground state (11 atoms, 108 k-points, further k-points of its own for the field's response): 8 s on 16 vCPUs (AMD EPYC).", "phonopy, phonon spectrum and thermal properties from given force constants (11 atoms): 6 s on 4 vCPUs (Intel Xeon).", "phonopy, phonon density of states from given force constants (11 atoms): 4 s on 4 vCPUs (Intel Xeon).", "phonopy, phonon dispersion from given force constants (11 atoms): 3 s on 4 vCPUs (Intel Xeon).", "Together these used 1.7 vCPU-hours."]}}